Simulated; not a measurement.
{"material": "amorphous Hf₀.₅Sr₀.₅O₁.₀₉N₀.₂₇ on 4H-SiC", "family": "amorphous insulators on GaN and silicon carbide", "design": {"channel": "4H-SiC", "host": "Sr", "guest": "Hf", "share": 0.5, "nitrogen": 0.2}, "what": "one periodic stack of amorphous Hf₀.₅Sr₀.₅O₁.₀₉N₀.₂₇ and 4H-SiC(0001), with two interfaces", "formula": "Hf21Sr21C120H24N14O54Si120", "method": "Quenched from the melt with the learned potential PET-MAD, and partly relaxed in r²SCAN with the channel's inner planes held. The barriers use this stack's line-up, HSE06 edges for the channel, and dielectric-dependent PBE0 edges for the vibrating glass. The channel is two mirrored halves, whose backs are capped with hydrogen and face each other across a gap.", "check_against_measurements": {"summary": "Barriers for holes were compared with 18 photoemission values from three groups, mostly of simple oxides on GaN. A change of insulator within one group's values was 0.63 eV off, against 1.03 eV for predicting no change, but among the metal oxides alone it was hardly better than predicting no change. Barriers for electrons failed the same check (1.6 eV off, no better than no change), and oxynitrides, the interface's own dipole and the other properties are unchecked.", "properties": {"barrier for holes": {"bar": "missed, with an error in a change of 0.63 eV, where 0.5 was allowed and predicting no change gives 1.03", "least_change_taken_as_resolved": "0.65 eV"}}, "failed": {"barrier for electrons": "an error in a change of 1.63 eV, against a bar of 0.50 and 1.60 for predicting no change"}}, "known_limit": "Against 12 measured cases on GaN and SiC, ten of this method's conduction edges were within about 0.8 eV, as often high as low. MgO's was about 3 eV too low, and that of an oxide of Al and Ti 1.5 eV too high. So a change in the barrier for electrons between insulators was no better than predicting none.", "caveats": ["By our own rule, a cell is partly crystallised if its cations' strongest Bragg peak is over half a perfect crystal's. Glassy ones have 0.15 to 0.4 of it, and some lie between.", "The hybrid's gaps of these glasses can miss those of real films by about 2 eV either way. Silica's is 9.9 eV against a measured 8.9 (Afanas'ev and Stesmans, 2000), and MgO's barriers on GaN are 2.3 eV for holes and 0.1 for electrons, against a measured 1.2 and 2.8 (Supardan and colleagues, 2019)."], "against_photoemission": "This very pair wasn't compared. In the check's Al₂Hf₂O₇ on 4H-SiC, the insulator's conduction edge over the channel's valence edge is 0.24 eV below one group's measured value, and the barrier for holes is 1.01 eV above one group's measured value. In the check's HfO₂ on 4H-SiC, the insulator's conduction edge over the channel's valence edge is 0.23 eV above one group's measured value, and the barrier for holes is 0.57 eV above one group's measured value. Nitrogen moves the valence edge, and this design may miss by another amount.", "quench_ps": 13.8, "partly_crystallised": false, "strongest_bragg_peak_of_the_cations": 0.216, "barriers_ev": {"electrons": -0.324, "holes": 1.347}, "r2scan_gap_at_one_k_point_ev": 1.052, "largest_force_left_ev_angstrom": 0.131, "structure_from_learned_potential": {"lattice_angstrom": [[9.228, 5.328, 0.0], [-9.228, 5.328, 0.0], [0.0, 0.0, 48.521]], "sites_fractional": [["Si", 0.003, 0.5029, 0.5654], ["Si", 0.161, 0.8326, 0.5656], ["Si", 0.0009, 0.0039, 0.5652], ["Si", 0.1711, 0.3407, 0.5667], ["Si", 0.3355, 0.6737, 0.5656], ["Si", 0.3383, 0.1699, 0.5683], ["Si", 0.5011, 0.5032, 0.5574], ["Si", 0.6646, 0.8371, 0.5658], ["Si", 0.5011, 0.0021, 0.5656], ["Si", 0.6751, 0.3338, 0.5655], ["Si", 0.8315, 0.6675, 0.5657], ["Si", 0.8329, 0.1657, 0.5659], ["C", 0.1672, 0.6685, 0.552], ["C", 0.3325, 0.0016, 0.5533], ["C", 0.1714, 0.1721, 0.5532], ["C", 0.3345, 0.5049, 0.5516], ["C", 0.4998, 0.8362, 0.5517], ["C", 0.505, 0.3357, 0.5531], ["C", 0.6676, 0.6707, 0.5514], ["C", 0.8333, 0.0015, 0.5518], ["C", 0.6679, 0.167, 0.5516], ["C", 0.8364, 0.5028, 0.5521], ["C", 0.9972, 0.8346, 0.5518], ["C", 0.0013, 0.3349, 0.553], ["Si", 0.1666, 0.6672, 0.5132], ["Si", 0.3325, 0.0001, 0.5139], ["Si", 0.1673, 0.1672, 0.5139], ["Si", 0.3326, 0.5008, 0.5123], ["Si", 0.4999, 0.8343, 0.5132], ["Si", 0.5006, 0.3325, 0.5128], ["Si", 0.6678, 0.6683, 0.5122], ["Si", 0.8333, 0.0006, 0.5133], ["Si", 0.6671, 0.1665, 0.5131], ["Si", 0.8345, 0.5006, 0.5132], ["Si", 0.9996, 0.8335, 0.5132], ["Si", 0.9999, 0.333, 0.5136], ["C", 0.1667, 0.5, 0.5], ["C", 0.3333, 0.8333, 0.5], ["C", 0.1667, 1.0, 0.5], ["C", 0.3333, 0.3333, 0.5], ["C", 0.5, 0.6667, 0.5], ["C", 0.5, 0.1667, 0.5], ["C", 0.6667, 0.5, 0.5], ["C", 0.8333, 0.8333, 0.5], ["C", 0.6667, 1.0, 0.5], ["C", 0.8333, 0.3333, 0.5], ["C", 0.0, 0.6667, 0.5], ["C", 0.0, 0.1667, 0.5], ["Si", 0.1667, 0.5, 0.461], ["Si", 0.3333, 0.8333, 0.461], ["Si", 0.1667, 1.0, 0.461], ["Si", 0.3333, 0.3333, 0.461], ["Si", 0.5, 0.6667, 0.461], ["Si", 0.5, 0.1667, 0.461], ["Si", 0.6667, 0.5, 0.461], ["Si", 0.8333, 0.8333, 0.461], ["Si", 0.6667, 1.0, 0.461], ["Si", 0.8333, 0.3333, 0.461], ["Si", 0.0, 0.6667, 0.461], ["Si", 0.0, 0.1667, 0.461], ["C", 0.1667, 0.6667, 0.448], ["C", 0.3333, 0.0, 0.448], ["C", 0.1667, 0.1667, 0.448], ["C", 0.3333, 0.5, 0.448], ["C", 0.5, 0.8333, 0.448], ["C", 0.5, 0.3333, 0.448], ["C", 0.6667, 0.6667, 0.448], ["C", 0.8333, 0.0, 0.448], ["C", 0.6667, 0.1667, 0.448], ["C", 0.8333, 0.5, 0.448], ["C", 0.0, 0.8333, 0.448], ["C", 0.0, 0.3333, 0.448], ["Si", 0.1667, 0.6667, 0.4091], ["Si", 0.3333, 0.0, 0.4091], ["Si", 0.1667, 0.1667, 0.4091], ["Si", 0.3333, 0.5, 0.4091], ["Si", 0.5, 0.8333, 0.4091], ["Si", 0.5, 0.3333, 0.4091], ["Si", 0.6667, 0.6667, 0.4091], ["Si", 0.8333, 0.0, 0.4091], ["Si", 0.6667, 0.1667, 0.4091], ["Si", 0.8333, 0.5, 0.4091], ["Si", 0.0, 0.8333, 0.4091], ["Si", 0.0, 0.3333, 0.4091], ["C", 1.0, 0.5, 0.3963], ["C", 0.1667, 0.8333, 0.3963], ["C", 0.0, 0.0, 0.3963], ["C", 0.1667, 0.3333, 0.3963], ["C", 0.3333, 0.6667, 0.3963], ["C", 0.3333, 0.1667, 0.3963], ["C", 0.5, 0.5, 0.3963], ["C", 0.6667, 0.8333, 0.3963], ["C", 0.5, 1.0, 0.3963], ["C", 0.6667, 0.3333, 0.3963], ["C", 0.8333, 0.6667, 0.3963], ["C", 0.8333, 0.1667, 0.3963], ["Si", 1.0, 0.5, 0.3572], ["Si", 0.1667, 0.8333, 0.3572], ["Si", 0.0, 0.0, 0.3572], ["Si", 0.1667, 0.3333, 0.3572], ["Si", 0.3333, 0.6667, 0.3572], ["Si", 0.3333, 0.1667, 0.3572], ["Si", 0.5, 0.5, 0.3572], ["Si", 0.6667, 0.8333, 0.3572], ["Si", 0.5, 1.0, 0.3572], ["Si", 0.6667, 0.3333, 0.3572], ["Si", 0.8333, 0.6667, 0.3572], ["Si", 0.8333, 0.1667, 0.3572], ["C", 0.1667, 0.6667, 0.3442], ["C", 0.3333, 0.0, 0.3442], ["C", 0.1667, 0.1667, 0.3442], ["C", 0.3333, 0.5, 0.3442], ["C", 0.5, 0.8333, 0.3442], ["C", 0.5, 0.3333, 0.3442], ["C", 0.6667, 0.6667, 0.3442], ["C", 0.8333, 0.0, 0.3442], ["C", 0.6667, 0.1667, 0.3442], ["C", 0.8333, 0.5, 0.3442], ["C", 0.0, 0.8333, 0.3442], ["C", 0.0, 0.3333, 0.3442], ["H", 0.1667, 0.6667, 0.3222], ["H", 0.3333, 0.0, 0.3222], ["H", 0.1667, 0.1667, 0.3222], ["H", 0.3333, 0.5, 0.3222], ["H", 0.5, 0.8333, 0.3222], ["H", 0.5, 0.3333, 0.3222], ["H", 0.6667, 0.6667, 0.3222], ["H", 0.8333, 0.0, 0.3222], ["H", 0.6667, 0.1667, 0.3222], ["H", 0.8333, 0.5, 0.3222], ["H", 0.0, 0.8333, 0.3222], ["H", 0.0, 0.3333, 0.3222], ["Si", 0.996, 0.5055, 0.0016], ["Si", 0.1721, 0.8375, 0.9992], ["Si", 0.0002, 0.997, 0.9978], ["Si", 0.1627, 0.3272, 0.0018], ["Si", 0.3232, 0.6607, 0.9982], ["Si", 0.3359, 0.1676, 0.9991], ["Si", 0.4989, 0.4984, 0.0088], ["Si", 0.6545, 0.8222, 0.9986], ["Si", 0.5063, 0.006, 0.9982], ["Si", 0.667, 0.3427, 0.9995], ["Si", 0.835, 0.6685, 0.0009], ["Si", 0.8358, 0.1739, 0.9984], ["C", 0.1659, 0.6681, 0.0133], ["C", 0.338, 0.0033, 0.0124], ["C", 0.1654, 0.1632, 0.0128], ["C", 0.3307, 0.4989, 0.0126], ["C", 0.4929, 0.8298, 0.0114], ["C", 0.4983, 0.3324, 0.0144], ["C", 0.666, 0.6658, 0.0142], ["C", 0.8288, 0.9973, 0.0102], ["C", 0.6694, 0.1733, 0.0121], ["C", 0.8316, 0.5027, 0.0143], ["C", 0.0025, 0.835, 0.0128], ["C", 0.0009, 0.3369, 0.0134], ["Si", 0.1671, 0.6678, 0.0518], ["Si", 0.3341, 0.0003, 0.0513], ["Si", 0.1657, 0.1648, 0.0517], ["Si", 0.3321, 0.5003, 0.0527], ["Si", 0.4982, 0.8333, 0.051], ["Si", 0.4998, 0.332, 0.0531], ["Si", 0.6676, 0.6676, 0.0531], ["Si", 0.8323, 0.9997, 0.0505], ["Si", 0.6673, 0.1677, 0.0512], ["Si", 0.8333, 0.5003, 0.0524], ["Si", 0.0012, 0.8341, 0.0515], ["Si", 0.9993, 0.3332, 0.052], ["C", 0.1667, 0.5, 0.0648], ["C", 0.3333, 0.8333, 0.0648], ["C", 0.1667, 1.0, 0.0648], ["C", 0.3333, 0.3333, 0.0648], ["C", 0.5, 0.6667, 0.0648], ["C", 0.5, 0.1667, 0.0648], ["C", 0.6667, 0.5, 0.0648], ["C", 0.8333, 0.8333, 0.0648], ["C", 0.6667, 1.0, 0.0648], ["C", 0.8333, 0.3333, 0.0648], ["C", 0.0, 0.6667, 0.0648], ["C", 0.0, 0.1667, 0.0648], ["Si", 0.1667, 0.5, 0.1038], ["Si", 0.3333, 0.8333, 0.1038], ["Si", 0.1667, 1.0, 0.1038], ["Si", 0.3333, 0.3333, 0.1038], ["Si", 0.5, 0.6667, 0.1038], ["Si", 0.5, 0.1667, 0.1038], ["Si", 0.6667, 0.5, 0.1038], ["Si", 0.8333, 0.8333, 0.1038], ["Si", 0.6667, 1.0, 0.1038], ["Si", 0.8333, 0.3333, 0.1038], ["Si", 0.0, 0.6667, 0.1038], ["Si", 0.0, 0.1667, 0.1038], ["C", 0.1667, 0.6667, 0.1168], ["C", 0.3333, 0.0, 0.1168], ["C", 0.1667, 0.1667, 0.1168], ["C", 0.3333, 0.5, 0.1168], ["C", 0.5, 0.8333, 0.1168], ["C", 0.5, 0.3333, 0.1168], ["C", 0.6667, 0.6667, 0.1168], ["C", 0.8333, 0.0, 0.1168], ["C", 0.6667, 0.1667, 0.1168], ["C", 0.8333, 0.5, 0.1168], ["C", 0.0, 0.8333, 0.1168], ["C", 0.0, 0.3333, 0.1168], ["Si", 0.1667, 0.6667, 0.1557], ["Si", 0.3333, 0.0, 0.1557], ["Si", 0.1667, 0.1667, 0.1557], ["Si", 0.3333, 0.5, 0.1557], ["Si", 0.5, 0.8333, 0.1557], ["Si", 0.5, 0.3333, 0.1557], ["Si", 0.6667, 0.6667, 0.1557], ["Si", 0.8333, 0.0, 0.1557], ["Si", 0.6667, 0.1667, 0.1557], ["Si", 0.8333, 0.5, 0.1557], ["Si", 0.0, 0.8333, 0.1557], ["Si", 0.0, 0.3333, 0.1557], ["C", 1.0, 0.5, 0.1685], ["C", 0.1667, 0.8333, 0.1685], ["C", 0.0, 0.0, 0.1685], ["C", 0.1667, 0.3333, 0.1685], ["C", 0.3333, 0.6667, 0.1685], ["C", 0.3333, 0.1667, 0.1685], ["C", 0.5, 0.5, 0.1685], ["C", 0.6667, 0.8333, 0.1685], ["C", 0.5, 1.0, 0.1685], ["C", 0.6667, 0.3333, 0.1685], ["C", 0.8333, 0.6667, 0.1685], ["C", 0.8333, 0.1667, 0.1685], ["Si", 1.0, 0.5, 0.2076], ["Si", 0.1667, 0.8333, 0.2076], ["Si", 0.0, 0.0, 0.2076], ["Si", 0.1667, 0.3333, 0.2076], ["Si", 0.3333, 0.6667, 0.2076], ["Si", 0.3333, 0.1667, 0.2076], ["Si", 0.5, 0.5, 0.2076], ["Si", 0.6667, 0.8333, 0.2076], ["Si", 0.5, 1.0, 0.2076], ["Si", 0.6667, 0.3333, 0.2076], ["Si", 0.8333, 0.6667, 0.2076], ["Si", 0.8333, 0.1667, 0.2076], ["C", 0.1667, 0.6667, 0.2206], ["C", 0.3333, 0.0, 0.2206], ["C", 0.1667, 0.1667, 0.2206], ["C", 0.3333, 0.5, 0.2206], ["C", 0.5, 0.8333, 0.2206], ["C", 0.5, 0.3333, 0.2206], ["C", 0.6667, 0.6667, 0.2206], ["C", 0.8333, 0.0, 0.2206], ["C", 0.6667, 0.1667, 0.2206], ["C", 0.8333, 0.5, 0.2206], ["C", 0.0, 0.8333, 0.2206], ["C", 0.0, 0.3333, 0.2206], ["H", 0.1667, 0.6667, 0.2426], ["H", 0.3333, 0.0, 0.2426], ["H", 0.1667, 0.1667, 0.2426], ["H", 0.3333, 0.5, 0.2426], ["H", 0.5, 0.8333, 0.2426], ["H", 0.5, 0.3333, 0.2426], ["H", 0.6667, 0.6667, 0.2426], ["H", 0.8333, 0.0, 0.2426], ["H", 0.6667, 0.1667, 0.2426], ["H", 0.8333, 0.5, 0.2426], ["H", 0.0, 0.8333, 0.2426], ["H", 0.0, 0.3333, 0.2426], ["O", 0.1829, 0.176, 0.6582], ["Sr", 0.0833, 0.0813, 0.8188], ["Sr", 0.3649, 0.843, 0.9352], ["Sr", 0.9956, 0.7716, 0.9354], ["Hf", 0.3257, 0.147, 0.7474], ["Hf", 0.2519, 0.5825, 0.8847], ["O", 0.9063, 0.1937, 0.7222], ["Hf", 0.1695, 0.5247, 0.8232], ["O", 0.1855, 0.8395, 0.966], ["O", 0.2698, 0.001, 0.823], ["O", 0.6699, 0.81, 0.8545], ["Hf", 0.2085, 0.5281, 0.6287], ["Sr", 0.2002, 0.1839, 0.9348], ["O", 0.113, 0.6468, 0.9017], ["O", 0.7916, 0.276, 0.8717], ["O", 0.8223, 0.1634, 0.5996], ["O", 0.6073, 0.6012, 0.8086], ["O", 0.3481, 0.7603, 0.7149], ["N", 0.0018, 0.0103, 0.6005], ["O", 0.159, 0.326, 0.9677], ["Sr", 0.124, 0.5934, 0.6891], ["O", 0.3547, 0.1861, 0.9665], ["O", 0.447, 0.7215, 0.9019], ["N", 0.8179, 0.4843, 0.6495], ["O", 0.0086, 0.9959, 0.9641], ["N", 0.4868, 0.1358, 0.7289], ["O", 0.7557, 0.9024, 0.653], ["O", 0.1906, 0.4017, 0.9108], ["N", 0.9521, 0.3608, 0.8044], ["O", 0.1382, 0.8153, 0.5986], ["Hf", 0.8232, 0.9969, 0.738], ["O", 0.3299, 0.6697, 0.5987], ["O", 0.607, 0.547, 0.678], ["Hf", 0.8949, 0.4837, 0.8853], ["O", 0.8259, 0.672, 0.9681], ["O", 0.0038, 0.5036, 0.5999], ["Hf", 0.5351, 0.8821, 0.8716], ["O", 0.9252, 0.1268, 0.8503], ["N", 0.3528, 0.1847, 0.6034], ["N", 0.2188, 0.9283, 0.7571], ["O", 0.5297, 0.016, 0.965], ["O", 0.9904, 0.5144, 0.9678], ["O", 0.7231, 0.0142, 0.8941], ["Hf", 0.6354, 0.9788, 0.6284], ["O", 0.8049, 0.7798, 0.9068], ["Sr", 0.482, 0.1617, 0.8492], ["Sr", 0.315, 0.9504, 0.6323], ["O", 0.6158, 0.0249, 0.8346], ["N", 0.0791, 0.4287, 0.8605], ["Sr", 0.0841, 0.3099, 0.7599], ["O", 0.3145, 0.5368, 0.6633], ["Sr", 0.5299, 0.7513, 0.6824], ["N", 0.7231, 0.1609, 0.6548], ["O", 0.4068, 0.8416, 0.7804], ["O", 0.2487, 0.266, 0.7317], ["O", 0.931, 0.3568, 0.917], ["Hf", 0.8807, 0.5109, 0.8094], ["O", 0.4127, 0.9666, 0.8844], ["O", 0.4234, 0.3522, 0.8429], ["Sr", 0.6778, 0.2295, 0.9346], ["O", 0.633, 0.9672, 0.7497], ["Sr", 0.7946, 0.9737, 0.9404], ["Hf", 0.8355, 0.8473, 0.6199], ["N", 0.3391, 0.6887, 0.8481], ["Sr", 0.5908, 0.449, 0.6244], ["Hf", 0.972, 0.6511, 0.6264], ["Sr", 0.9393, 0.7432, 0.7483], ["Hf", 0.4273, 0.9192, 0.7403], ["Hf", 0.8069, 0.2142, 0.8334], ["O", 0.6589, 0.3715, 0.9673], ["O", 0.2861, 0.622, 0.9645], ["Hf", 0.8153, 0.6868, 0.6843], ["O", 0.731, 0.4712, 0.9047], ["N", 0.8157, 0.6619, 0.6007], ["Hf", 0.177, 0.1832, 0.6179], ["O", 0.4686, 0.8732, 0.6513], ["O", 0.0055, 0.0928, 0.9028], ["Sr", 0.6693, 0.2617, 0.7684], ["O", 0.5069, 0.0023, 0.599], ["O", 0.9027, 0.5987, 0.7077], ["N", 0.1009, 0.6688, 0.8101], ["N", 0.8193, 0.8381, 0.7139], ["Sr", 0.151, 0.8143, 0.8584], ["O", 0.9948, 0.9061, 0.8532], ["O", 0.8781, 0.5779, 0.8514], ["Sr", 0.6264, 0.5712, 0.9399], ["Hf", 0.8549, 0.9231, 0.8766], ["Sr", 0.7138, 0.311, 0.6912], ["Hf", 0.4392, 0.4146, 0.8053], ["Sr", 0.9384, 0.1324, 0.673], ["O", 0.6885, 0.3325, 0.5987], ["Hf", 0.0965, 0.4418, 0.9464], ["O", 0.9419, 0.0369, 0.7723], ["O", 0.4356, 0.2606, 0.7805], ["O", 0.8541, 0.1988, 0.965], ["Sr", 0.5913, 0.8195, 0.8052], ["Sr", 0.6483, 0.5768, 0.8599], ["O", 0.6261, 0.7785, 0.9664], ["Hf", 0.8362, 0.3208, 0.6284], ["O", 0.156, 0.6815, 0.6452], ["O", 0.024, 0.374, 0.6498], ["N", 0.1901, 0.3642, 0.6016], ["O", 0.6915, 0.3165, 0.8203], ["Hf", 0.9775, 0.25, 0.8869], ["N", 0.663, 0.8358, 0.6003], ["O", 0.9477, 0.7955, 0.652], ["Hf", 0.2475, 0.862, 0.7942], ["O", 0.2623, 0.4323, 0.7993], ["O", 0.8132, 0.5202, 0.773], ["Sr", 0.3497, 0.3621, 0.6865]]}, "structure_after_r2scan": {"lattice_angstrom": [[9.228, 5.328, 0.0], [-9.228, 5.328, 0.0], [0.0, 0.0, 48.521]], "sites_fractional": [["Si", 0.0018, 0.5003, 0.5649], ["Si", 0.1605, 0.8303, 0.5652], ["Si", 0.9992, 0.0011, 0.565], ["Si", 0.1691, 0.3375, 0.5658], ["Si", 0.335, 0.6714, 0.5648], ["Si", 0.3364, 0.1672, 0.5679], ["Si", 0.4994, 0.5015, 0.5566], ["Si", 0.6636, 0.8348, 0.5652], ["Si", 0.4993, 0.9996, 0.5653], ["Si", 0.6743, 0.3321, 0.5652], ["Si", 0.8307, 0.6651, 0.5653], ["Si", 0.8314, 0.1639, 0.5655], ["C", 0.1664, 0.6666, 0.5518], ["C", 0.3315, 0.9995, 0.5532], ["C", 0.1698, 0.1694, 0.5529], ["C", 0.333, 0.5027, 0.5512], ["C", 0.4993, 0.8347, 0.5514], ["C", 0.5037, 0.334, 0.5532], ["C", 0.6664, 0.6683, 0.5512], ["C", 0.8327, 0.0001, 0.5517], ["C", 0.6662, 0.1651, 0.5516], ["C", 0.8356, 0.5008, 0.552], ["C", 0.9969, 0.833, 0.5517], ["C", 0.9998, 0.3328, 0.5526], ["Si", 0.1665, 0.667, 0.5132], ["Si", 0.3322, 0.9995, 0.5138], ["Si", 0.1668, 0.1665, 0.5138], ["Si", 0.3324, 0.5006, 0.5121], ["Si", 0.4998, 0.8341, 0.5131], ["Si", 0.5005, 0.3325, 0.5126], ["Si", 0.6674, 0.6679, 0.5121], ["Si", 0.8331, 0.0005, 0.5132], ["Si", 0.667, 0.1661, 0.5131], ["Si", 0.8345, 0.5003, 0.5132], ["Si", 0.9996, 0.8331, 0.5132], ["Si", 0.9995, 0.3325, 0.5135], ["C", 0.1667, 0.5, 0.5], ["C", 0.3333, 0.8333, 0.5], ["C", 0.1667, 1.0, 0.5], ["C", 0.3333, 0.3333, 0.5], ["C", 0.5, 0.6667, 0.5], ["C", 0.5, 0.1667, 0.5], ["C", 0.6667, 0.5, 0.5], ["C", 0.8333, 0.8333, 0.5], ["C", 0.6667, 1.0, 0.5], ["C", 0.8333, 0.3333, 0.5], ["C", 0.0, 0.6667, 0.5], ["C", 0.0, 0.1667, 0.5], ["Si", 0.1667, 0.5, 0.461], ["Si", 0.3333, 0.8333, 0.461], ["Si", 0.1667, 1.0, 0.461], ["Si", 0.3333, 0.3333, 0.461], ["Si", 0.5, 0.6667, 0.461], ["Si", 0.5, 0.1667, 0.461], ["Si", 0.6667, 0.5, 0.461], ["Si", 0.8333, 0.8333, 0.461], ["Si", 0.6667, 1.0, 0.461], ["Si", 0.8333, 0.3333, 0.461], ["Si", 0.0, 0.6667, 0.461], ["Si", 0.0, 0.1667, 0.461], ["C", 0.1667, 0.6667, 0.448], ["C", 0.3333, 0.0, 0.448], ["C", 0.1667, 0.1667, 0.448], ["C", 0.3333, 0.5, 0.448], ["C", 0.5, 0.8333, 0.448], ["C", 0.5, 0.3333, 0.448], ["C", 0.6667, 0.6667, 0.448], ["C", 0.8333, 0.0, 0.448], ["C", 0.6667, 0.1667, 0.448], ["C", 0.8333, 0.5, 0.448], ["C", 0.0, 0.8333, 0.448], ["C", 0.0, 0.3333, 0.448], ["Si", 0.1667, 0.6667, 0.4091], ["Si", 0.3333, 0.0, 0.4091], ["Si", 0.1667, 0.1667, 0.4091], ["Si", 0.3333, 0.5, 0.4091], ["Si", 0.5, 0.8333, 0.4091], ["Si", 0.5, 0.3333, 0.4091], ["Si", 0.6667, 0.6667, 0.4091], ["Si", 0.8333, 0.0, 0.4091], ["Si", 0.6667, 0.1667, 0.4091], ["Si", 0.8333, 0.5, 0.4091], ["Si", 0.0, 0.8333, 0.4091], ["Si", 0.0, 0.3333, 0.4091], ["C", 1.0, 0.5, 0.3963], ["C", 0.1667, 0.8333, 0.3963], ["C", 0.0, 0.0, 0.3963], ["C", 0.1667, 0.3333, 0.3963], ["C", 0.3333, 0.6667, 0.3963], ["C", 0.3333, 0.1667, 0.3963], ["C", 0.5, 0.5, 0.3963], ["C", 0.6667, 0.8333, 0.3963], ["C", 0.5, 1.0, 0.3963], ["C", 0.6667, 0.3333, 0.3963], ["C", 0.8333, 0.6667, 0.3963], ["C", 0.8333, 0.1667, 0.3963], ["Si", 1.0, 0.5, 0.3572], ["Si", 0.1667, 0.8333, 0.3572], ["Si", 0.0, 0.0, 0.3572], ["Si", 0.1667, 0.3333, 0.3572], ["Si", 0.3333, 0.6667, 0.3572], ["Si", 0.3333, 0.1667, 0.3572], ["Si", 0.5, 0.5, 0.3572], ["Si", 0.6667, 0.8333, 0.3572], ["Si", 0.5, 1.0, 0.3572], ["Si", 0.6667, 0.3333, 0.3572], ["Si", 0.8333, 0.6667, 0.3572], ["Si", 0.8333, 0.1667, 0.3572], ["C", 0.1667, 0.6667, 0.3442], ["C", 0.3333, 0.0, 0.3442], ["C", 0.1667, 0.1667, 0.3442], ["C", 0.3333, 0.5, 0.3442], ["C", 0.5, 0.8333, 0.3442], ["C", 0.5, 0.3333, 0.3442], ["C", 0.6667, 0.6667, 0.3442], ["C", 0.8333, 0.0, 0.3442], ["C", 0.6667, 0.1667, 0.3442], ["C", 0.8333, 0.5, 0.3442], ["C", 0.0, 0.8333, 0.3442], ["C", 0.0, 0.3333, 0.3442], ["H", 0.1667, 0.6667, 0.3222], ["H", 0.3333, 0.0, 0.3222], ["H", 0.1667, 0.1667, 0.3222], ["H", 0.3333, 0.5, 0.3222], ["H", 0.5, 0.8333, 0.3222], ["H", 0.5, 0.3333, 0.3222], ["H", 0.6667, 0.6667, 0.3222], ["H", 0.8333, 0.0, 0.3222], ["H", 0.6667, 0.1667, 0.3222], ["H", 0.8333, 0.5, 0.3222], ["H", 0.0, 0.8333, 0.3222], ["H", 0.0, 0.3333, 0.3222], ["Si", 0.9984, 0.5061, 0.0008], ["Si", 0.1728, 0.8357, 0.9984], ["Si", 0.001, 0.9954, 0.9982], ["Si", 0.1659, 0.3254, 0.0013], ["Si", 0.3224, 0.6553, 0.9989], ["Si", 0.3381, 0.1668, 0.9985], ["Si", 0.4989, 0.497, 0.0092], ["Si", 0.6511, 0.8188, 0.9988], ["Si", 0.5042, 0.0005, 0.9986], ["Si", 0.6687, 0.3408, 0.9991], ["Si", 0.8331, 0.6672, 0.0006], ["Si", 0.8351, 0.1694, 0.9993], ["C", 0.1656, 0.667, 0.0132], ["C", 0.3376, 0.0015, 0.0121], ["C", 0.167, 0.1615, 0.0127], ["C", 0.3306, 0.4951, 0.0135], ["C", 0.4921, 0.8272, 0.0121], ["C", 0.5, 0.3313, 0.0139], ["C", 0.6657, 0.6649, 0.0144], ["C", 0.8284, 0.9948, 0.0101], ["C", 0.669, 0.1703, 0.0118], ["C", 0.8329, 0.5016, 0.0137], ["C", 0.0025, 0.8327, 0.0124], ["C", 0.002, 0.3358, 0.0126], ["Si", 0.1666, 0.6677, 0.0517], ["Si", 0.3336, 0.9998, 0.0511], ["Si", 0.1663, 0.1645, 0.0515], ["Si", 0.3322, 0.4994, 0.053], ["Si", 0.4978, 0.8325, 0.0512], ["Si", 0.4999, 0.3319, 0.0529], ["Si", 0.6673, 0.6672, 0.0532], ["Si", 0.8318, 0.9989, 0.0506], ["Si", 0.6674, 0.1675, 0.0511], ["Si", 0.8338, 0.5003, 0.0521], ["Si", 0.0014, 0.8334, 0.0513], ["Si", 0.9999, 0.3336, 0.0517], ["C", 0.1667, 0.5, 0.0648], ["C", 0.3333, 0.8333, 0.0648], ["C", 0.1667, 1.0, 0.0648], ["C", 0.3333, 0.3333, 0.0648], ["C", 0.5, 0.6667, 0.0648], ["C", 0.5, 0.1667, 0.0648], ["C", 0.6667, 0.5, 0.0648], ["C", 0.8333, 0.8333, 0.0648], ["C", 0.6667, 1.0, 0.0648], ["C", 0.8333, 0.3333, 0.0648], ["C", 0.0, 0.6667, 0.0648], ["C", 0.0, 0.1667, 0.0648], ["Si", 0.1667, 0.5, 0.1038], ["Si", 0.3333, 0.8333, 0.1038], ["Si", 0.1667, 1.0, 0.1038], ["Si", 0.3333, 0.3333, 0.1038], ["Si", 0.5, 0.6667, 0.1038], ["Si", 0.5, 0.1667, 0.1038], ["Si", 0.6667, 0.5, 0.1038], ["Si", 0.8333, 0.8333, 0.1038], ["Si", 0.6667, 1.0, 0.1038], ["Si", 0.8333, 0.3333, 0.1038], ["Si", 0.0, 0.6667, 0.1038], ["Si", 0.0, 0.1667, 0.1038], ["C", 0.1667, 0.6667, 0.1168], ["C", 0.3333, 0.0, 0.1168], ["C", 0.1667, 0.1667, 0.1168], ["C", 0.3333, 0.5, 0.1168], ["C", 0.5, 0.8333, 0.1168], ["C", 0.5, 0.3333, 0.1168], ["C", 0.6667, 0.6667, 0.1168], ["C", 0.8333, 0.0, 0.1168], ["C", 0.6667, 0.1667, 0.1168], ["C", 0.8333, 0.5, 0.1168], ["C", 0.0, 0.8333, 0.1168], ["C", 0.0, 0.3333, 0.1168], ["Si", 0.1667, 0.6667, 0.1557], ["Si", 0.3333, 0.0, 0.1557], ["Si", 0.1667, 0.1667, 0.1557], ["Si", 0.3333, 0.5, 0.1557], ["Si", 0.5, 0.8333, 0.1557], ["Si", 0.5, 0.3333, 0.1557], ["Si", 0.6667, 0.6667, 0.1557], ["Si", 0.8333, 0.0, 0.1557], ["Si", 0.6667, 0.1667, 0.1557], ["Si", 0.8333, 0.5, 0.1557], ["Si", 0.0, 0.8333, 0.1557], ["Si", 0.0, 0.3333, 0.1557], ["C", 1.0, 0.5, 0.1685], ["C", 0.1667, 0.8333, 0.1685], ["C", 0.0, 0.0, 0.1685], ["C", 0.1667, 0.3333, 0.1685], ["C", 0.3333, 0.6667, 0.1685], ["C", 0.3333, 0.1667, 0.1685], ["C", 0.5, 0.5, 0.1685], ["C", 0.6667, 0.8333, 0.1685], ["C", 0.5, 1.0, 0.1685], ["C", 0.6667, 0.3333, 0.1685], ["C", 0.8333, 0.6667, 0.1685], ["C", 0.8333, 0.1667, 0.1685], ["Si", 1.0, 0.5, 0.2076], ["Si", 0.1667, 0.8333, 0.2076], ["Si", 0.0, 0.0, 0.2076], ["Si", 0.1667, 0.3333, 0.2076], ["Si", 0.3333, 0.6667, 0.2076], ["Si", 0.3333, 0.1667, 0.2076], ["Si", 0.5, 0.5, 0.2076], ["Si", 0.6667, 0.8333, 0.2076], ["Si", 0.5, 1.0, 0.2076], ["Si", 0.6667, 0.3333, 0.2076], ["Si", 0.8333, 0.6667, 0.2076], ["Si", 0.8333, 0.1667, 0.2076], ["C", 0.1667, 0.6667, 0.2206], ["C", 0.3333, 0.0, 0.2206], ["C", 0.1667, 0.1667, 0.2206], ["C", 0.3333, 0.5, 0.2206], ["C", 0.5, 0.8333, 0.2206], ["C", 0.5, 0.3333, 0.2206], ["C", 0.6667, 0.6667, 0.2206], ["C", 0.8333, 0.0, 0.2206], ["C", 0.6667, 0.1667, 0.2206], ["C", 0.8333, 0.5, 0.2206], ["C", 0.0, 0.8333, 0.2206], ["C", 0.0, 0.3333, 0.2206], ["H", 0.1667, 0.6667, 0.2426], ["H", 0.3333, 0.0, 0.2426], ["H", 0.1667, 0.1667, 0.2426], ["H", 0.3333, 0.5, 0.2426], ["H", 0.5, 0.8333, 0.2426], ["H", 0.5, 0.3333, 0.2426], ["H", 0.6667, 0.6667, 0.2426], ["H", 0.8333, 0.0, 0.2426], ["H", 0.6667, 0.1667, 0.2426], ["H", 0.8333, 0.5, 0.2426], ["H", 0.0, 0.8333, 0.2426], ["H", 0.0, 0.3333, 0.2426], ["O", 0.1745, 0.1603, 0.658], ["Sr", 0.0596, 0.0275, 0.8178], ["Sr", 0.3732, 0.8084, 0.9375], ["Sr", 0.989, 0.7214, 0.9359], ["Hf", 0.3013, 0.0932, 0.7458], ["Hf", 0.2207, 0.5348, 0.886], ["O", 0.8947, 0.1483, 0.7229], ["Hf", 0.1514, 0.4725, 0.8235], ["O", 0.1873, 0.8368, 0.965], ["O", 0.2459, 0.946, 0.8218], ["O", 0.6486, 0.7574, 0.8544], ["Hf", 0.2087, 0.5232, 0.6272], ["Sr", 0.1906, 0.1586, 0.9347], ["O", 0.073, 0.5945, 0.8992], ["O", 0.767, 0.2269, 0.8679], ["O", 0.8207, 0.1607, 0.5993], ["O", 0.5892, 0.546, 0.8071], ["O", 0.3306, 0.7107, 0.7134], ["N", 0.0001, 0.0053, 0.6005], ["O", 0.1593, 0.3143, 0.9674], ["Sr", 0.1018, 0.5612, 0.6869], ["O", 0.3622, 0.187, 0.9657], ["O", 0.425, 0.665, 0.9017], ["N", 0.8204, 0.4826, 0.6498], ["O", 0.0074, 0.9937, 0.9646], ["N", 0.4601, 0.0826, 0.7268], ["O", 0.7503, 0.8981, 0.6524], ["O", 0.1459, 0.3556, 0.9128], ["N", 0.9361, 0.3055, 0.804], ["O", 0.1376, 0.8111, 0.5984], ["Hf", 0.805, 0.9493, 0.7377], ["O", 0.3313, 0.6653, 0.598], ["O", 0.5937, 0.5015, 0.6776], ["Hf", 0.8608, 0.4307, 0.8837], ["O", 0.8172, 0.67, 0.9678], ["O", 0.0028, 0.4995, 0.5996], ["Hf", 0.5094, 0.8254, 0.871], ["O", 0.9005, 0.0731, 0.8494], ["N", 0.3488, 0.1804, 0.6031], ["N", 0.1997, 0.8728, 0.7559], ["O", 0.5261, 0.0038, 0.9654], ["O", 0.991, 0.5108, 0.9663], ["O", 0.7043, 0.965, 0.8934], ["Hf", 0.6299, 0.9714, 0.6278], ["O", 0.7959, 0.74, 0.9077], ["Sr", 0.4614, 0.1051, 0.8475], ["Sr", 0.3119, 0.9437, 0.6325], ["O", 0.5883, 0.9638, 0.8333], ["N", 0.0612, 0.3774, 0.8608], ["Sr", 0.0679, 0.2644, 0.7598], ["O", 0.3223, 0.5214, 0.6593], ["Sr", 0.5245, 0.7318, 0.6804], ["N", 0.7147, 0.1555, 0.6538], ["O", 0.3865, 0.7848, 0.7792], ["O", 0.2311, 0.2206, 0.7313], ["O", 0.8816, 0.2972, 0.9156], ["Hf", 0.859, 0.4515, 0.8072], ["O", 0.3938, 0.9176, 0.8845], ["O", 0.4053, 0.2978, 0.8417], ["Sr", 0.6299, 0.201, 0.9342], ["O", 0.6145, 0.926, 0.7483], ["Sr", 0.7955, 0.9547, 0.9403], ["Hf", 0.8334, 0.8425, 0.62], ["N", 0.314, 0.6408, 0.8487], ["Sr", 0.5826, 0.4408, 0.6233], ["Hf", 0.9731, 0.6491, 0.6255], ["Sr", 0.9153, 0.6951, 0.7482], ["Hf", 0.4036, 0.8667, 0.7391], ["Hf", 0.7804, 0.1536, 0.831], ["O", 0.6652, 0.3667, 0.9666], ["O", 0.2889, 0.6118, 0.9665], ["Hf", 0.8048, 0.6461, 0.6824], ["O", 0.6914, 0.419, 0.9012], ["N", 0.8151, 0.6594, 0.6003], ["Hf", 0.1739, 0.1787, 0.6178], ["O", 0.4645, 0.8626, 0.6509], ["O", 0.9924, 0.0519, 0.9012], ["Sr", 0.649, 0.2013, 0.7649], ["O", 0.5023, 0.997, 0.5988], ["O", 0.8874, 0.561, 0.7075], ["N", 0.0791, 0.6124, 0.8087], ["N", 0.7977, 0.7915, 0.7132], ["Sr", 0.1227, 0.7595, 0.8569], ["O", 0.9664, 0.8504, 0.8519], ["O", 0.8493, 0.5191, 0.8489], ["Sr", 0.6134, 0.5602, 0.9398], ["Hf", 0.8349, 0.8746, 0.8765], ["Sr", 0.6786, 0.2895, 0.689], ["Hf", 0.4213, 0.3588, 0.8041], ["Sr", 0.9299, 0.1214, 0.6729], ["O", 0.6878, 0.3303, 0.5986], ["Hf", 0.034, 0.3733, 0.9475], ["O", 0.9196, 0.979, 0.7723], ["O", 0.4136, 0.2054, 0.7789], ["O", 0.8568, 0.1929, 0.9649], ["Sr", 0.5709, 0.7638, 0.8043], ["Sr", 0.6226, 0.5243, 0.8587], ["O", 0.6174, 0.7735, 0.9664], ["Hf", 0.8345, 0.316, 0.6281], ["O", 0.1545, 0.6734, 0.6449], ["O", 0.023, 0.3642, 0.6494], ["N", 0.1868, 0.358, 0.6007], ["O", 0.6672, 0.2529, 0.8163], ["Hf", 0.9465, 0.1987, 0.8858], ["N", 0.6641, 0.832, 0.5998], ["O", 0.9387, 0.7821, 0.6523], ["Hf", 0.228, 0.8064, 0.7932], ["O", 0.2478, 0.3823, 0.7995], ["O", 0.7956, 0.4607, 0.7705], ["Sr", 0.3339, 0.3439, 0.6872]]}, "definitions": "The barrier for holes is the channel's valence edge less the insulator's, and that for electrons is the insulator's conduction edge less the channel's. By our own rule, the glass's valence edge passes over one filled level for every 20 anions, which in oxides usually puts it 0.2 to 0.7 eV under the highest, and with nitrogen can put it further. Its conduction edge passes over up to as many empty levels that are spread over fewer than ten atoms.", "run_times": ["r²SCAN and HSE06 on the channel's crystal (8 atoms): 8 s on 16 vCPUs (Intel Xeon).", "melt, quench and vibrations of the glass with PET-MAD, 6 runs (104 atoms): 900 to 2,982 s each on 4 vCPUs (AMD EPYC, Intel Xeon).", "r²SCAN relaxation of the glass in the DFT code, 6 runs (104 atoms): 321 to 3,082 s each on 16 vCPUs (AMD EPYC, Intel Xeon).", "levels of the glass in the DFT code, once with HSE06 and twice with dielectric-dependent PBE0, 6 runs (104 atoms): 497 to 1,099 s each on 16 vCPUs (AMD EPYC, Intel Xeon).", "melt and quench of the insulator on the channel with PET-MAD, 10 runs (278 atoms): 1,179 to 1,968 s each on 16 vCPUs (AMD EPYC).", "r²SCAN relaxation of the stack in the DFT code, 10 runs (374 atoms): 199 to 702 s each on 16 vCPUs (AMD EPYC, Intel Xeon)."]}